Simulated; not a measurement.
{"formula": "MoPt6Ga", "space_group": "P4/mmm", "property": "electric field gradients and quadrupole couplings", "method": {"name": "r²SCAN", "program": "dft", "known_error": "These runs use the DFT code's usual PAW data, as the ground state did."}, "notes": ["The gradients are for atoms at rest. Vzz is the tensor's principal value of largest size. A coupling is the size of eQVzz/h, for the isotope's tabulated quadrupole moment Q (Stone, IAEA, INDC(NDS)-0833, 2021). A site's number counts its element's sites in the structure's order.", "Spin–orbit coupling is left out, which can move the gradients at and beside Pt. In our tests it moved some heavy elements' by next to nothing, and Bi's in Bi₂Se₃ by over half.", "The gradients are those of the magnetic state, whose order, uneven filling of the orbitals or slight distortion can give a site a gradient or an asymmetry that the structure's symmetry forbids. Where it makes a site's atoms differ, the largest is given. An NQR line leaves out the hyperfine field of that order, which would split it.", "The remaining notes are on the crystal's structure and ground state.", "r²SCAN can give a metal moments that are too large, or that the real one lacks, and can choose the wrong order."], "caution": "Some of these results are doubtful; see the notes after them.", "values": {"sites": {"Mo": {"Vzz_1e21_V_per_m2": -1.66, "asymmetry": 0.0, "isotope": "95Mo", "quadrupole_coupling_size_MHz": 0.882, "highest_NQR_line_MHz": 0.264}, "Pt1": {"Vzz_1e21_V_per_m2": -3.84, "asymmetry": 0.0, "Vzz_axis": "along c"}, "Pt2": {"Vzz_1e21_V_per_m2": -14.8, "asymmetry": 0.0, "Vzz_axis": "along c"}, "Pt3": {"Vzz_1e21_V_per_m2": -11.5, "asymmetry": 0.01, "Vzz_axis": "at right angles to c"}, "Ga": {"Vzz_1e21_V_per_m2": 0.21, "asymmetry": 0.0, "isotope": "69Ga", "quadrupole_coupling_size_MHz": 0.859, "highest_NQR_line_MHz": 0.429}}}, "structure": {"cell": {"a": 3.925, "c": 7.869}, "sites": [["Mo", "1a", 0, 0, 0], ["Pt", "1c", 0.5, 0.5, 0], ["Pt", "1d", 0.5, 0.5, 0.5], ["Pt", "4i", 0, 0.5, 0.2465], ["Ga", "1b", 0, 0, 0.5]], "relaxed_in": "r²SCAN", "starting_structure": "a calculated one from the Alexandria database"}, "ground_state": {"method": "r²SCAN", "program": "dft", "energy_above_hull_meV_per_atom": 49, "magnetic_order": "ferromagnetic"}, "notes_on_the_results": {"notes": ["By Löwdin's projections in the DFT code, Pt1's d orbitals hold 8.91 electrons, and dxy + dx²−y² − (dxz + dyz)/2 − dz² is −0.07, with z along the axis of Vzz; Pt2's d orbitals hold 9.01 electrons, and dxy + dx²−y² − (dxz + dyz)/2 − dz² is +0.02, with z along the axis of Vzz; Pt3's d orbitals hold 8.95 electrons, and dxy + dx²−y² − (dxz + dyz)/2 − dz² is −0.02, with z along the axis of Vzz. These counts move charge from anions to cations, so they compare only between sites with like neighbours, and to about 0.03 electron. A positive imbalance makes Vzz more positive, but uneven p orbitals, which aren't counted, often outweigh it.", "The gradient at Pt1, Pt2 and Pt3 is what is left of large parts that cancel.", "At Mo and Ga, a coarser mesh of k-points may change the gradient by up to a quarter, or by 0.04 × 10²¹ V/m² where it is small.", "We haven't compared a gradient at Pt1, Pt2 and Pt3 with measurement, so the known error doesn't cover it."]}, "run_times": {"this_property": ["r²SCAN single point with electric field gradients (8 atoms, 3,150 k-points, spin-polarised): 53 s on 16 vCPUs (Intel Xeon).", "r²SCAN single point with electric field gradients on a coarser k-mesh as a check (8 atoms, 1,536 k-points, spin-polarised): 2.6 min on 4 vCPUs (Intel Xeon).", "r²SCAN single point (8 atoms, 1,024 k-points, spin-polarised): 28 s on 16 vCPUs (AMD EPYC).", "Together these used 32 vCPU-minutes."]}}